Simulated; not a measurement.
{"formula": "SrRh4B4", "space_group": "P4_2/n", "property": "orbital make-up of the electronic states", "method": {"name": "r²SCAN, with Löwdin's projections of the states", "program": "our DFT code", "known_error": "In our tests on 61 crystals, our DFT code and VASP agreed within 0.05 eV on a centre and 1 point on a share nine times in ten, but another choice of orbitals often changes a share by 10 to 60% of itself, and typically moves a centre by 0.1 eV, or by 0.3 for an early metal's d and 0.7 for a metal's p."}, "notes": ["Our DFT code projects the states on free atoms' orbitals, made orthogonal by Löwdin's method, and our own script averages over energy, so counts and shares are approximate.", "A shell's centre is the mean energy of the middle 80% of its filled states, over all its element's atoms, and its marks are the means around their 10% and 90% points. Its count includes its share of the bonds, so a formally empty shell has one too.", "Energies are from the Fermi level, and states are counted down to −12 eV, or −17 for B 2p. A shell may have gaps between its marks, so its centre is a mean and needn't be a level. Weight in a distant band can pull a mark far out, and the centre too.", "Densities of states are of both spins, and are converged to about 5%, except beside narrow peaks and in dips. Those at the Fermi level are averaged over about 0.1 eV, so beside a steep edge they take in its tail.", "The rest of the states lies in shells that aren't named, such as most elements' outer s, or in no orbital, as between the atoms. Most metals' empty p shells aren't projected on, so their neighbours' counts and shares take in part of that weight.", "The empty d shell of Sr is projected on for the shares, and not for the counts.", "The d shell of Sr is wide enough to take in part of the neighbours' states, so its weight at the Fermi level can be too high."], "values": {"filled_shells": {"Rh 4d": {"electrons_per_atom": 8.2, "centre_eV": -3.43, "lower_mark_eV": -6.2, "upper_mark_eV": -1.2}, "B 2p": {"electrons_per_atom": 2.4, "centre_eV": -4.37, "lower_mark_eV": -7.5, "upper_mark_eV": -1.3}}, "states_at_the_fermi_level_per_eV_per_atom": 0.45, "mean_states_per_eV_per_atom_in_ranges_from_the_fermi_level": {"−1.5 to 0 eV": 0.49, "−0.3 to 0 eV": 0.51, "0 to 0.3 eV": 0.31, "0 to 1.5 eV": 0.33}, "shares_at_the_fermi_level_percent": {"Rh 4d": 62, "B 2p": 22, "Sr 4d": 6, "the rest": 9}, "states_at_the_fermi_level_per_eV_per_atom_of_its_element": {"Sr 4d": 0.27, "Rh 4d": 0.64, "B 2p": 0.23}}, "structure": {"origin_choice": 2, "cell": {"a": 7.564, "c": 4.002}, "sites": [["Sr", "2a", 0.25, 0.25, 0.25], ["Rh", "8g", 0.0998, 0.6372, 0.1432], ["B", "8g", 0.0405, 0.912, 0.1441]], "relaxed_in": "r²SCAN", "starting_structure": "a calculated one from the Alexandria database"}, "ground_state": {"method": "r²SCAN", "program": "our DFT code", "energy_above_hull_meV_per_atom": 8, "magnetic_order": "none"}, "notes_on_the_results": {"notes": ["Within 1.5 eV of the Fermi level the density of states, per eV and atom and averaged over about 0.1 eV, is highest (0.84) at −1.25 eV. Within 1.5 eV of the Fermi level it is lowest (0.17) at −0.55 eV."]}, "run_times": {"this_property": ["Our DFT code, r²SCAN single point with density of states, 2 runs (18 atoms, 225 k-points, 1,296-point k-mesh for the density of states): 37 to 57 s each on 16 vCPUs (Intel Xeon).", "Of these, the runs added for the analysis of the shells (methods run: r²SCAN) used 15 vCPU-minutes.", "Of these, the runs added for the analysis of the Fermi level (methods run: r²SCAN) used 9.9 vCPU-minutes.", "A calculation may also rest on runs that weren't added for it."]}}